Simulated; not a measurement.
{"formula": "LiLa2IrO6", "space_group": "P2_1/c", "property": "surface energy and band edges", "of": {"face": "(0 0 1)", "terminations": ["La1.5O1.5 (out of La2O2), with 2 O at 1.63 Å beneath it as cut", "La0.5O0.5 (out of La2O2), with 2 O at 1.61 Å, LiIr at 1.95 Å, 2 O at 2.29 Å, La2O2 at 3.93 Å and 2 O at 5.57 Å beneath it as cut"]}, "method": {"name": "r²SCAN on a slab", "program": "dft"}, "notes": ["The cut shares one plane's atoms unevenly between the two sides, and a face that ends in a whole plane can have very different values.", "The cut breaks 22.5 La–O (2.42 to 2.78 Å), 4.8 Li–O (2.07 Å) and 1.6 Ir–O (1.99 Å) bonds per nm², for the two new faces together.", "The slab's two sides differ, so its energy and stress are their means, and any pair of numbers is in the order of the terminations.", "The slab is bare and stoichiometric. A learned potential (PET-OMat) chose its cut and starting positions, from which r²SCAN relaxed it, with its middle held.", "The values leave out spin–orbit coupling.", "The remaining notes are on the crystal's structure and ground state.", "The magnetic orders were compared without spin–orbit coupling, which is strong on Ir, and can change which is lowest.", "r²SCAN can choose the wrong magnetic order, or give one to a crystal that really has none."], "caution": "Some of these results are doubtful; see the notes after them.", "structure": {"cell": {"a": 5.528, "b": 5.627, "c": 9.566, "beta": 124.04}, "sites": [["Li", "2a", 0, 0, 0], ["La", "4e", 0.2366, 0.0505, 0.7456], ["Ir", "2d", 0.5, 0, 0.5], ["O", "4e", 0.1663, 0.1993, 0.4558], ["O", "4e", 0.2679, 0.7203, 0.4592], ["O", "4e", 0.3325, 0.0171, 0.2541]], "relaxed_in": "r²SCAN", "starting_structure": "a measured one from the Crystallography Open Database", "slab": {"atoms": 120, "thickness_A": 23.8, "surface_cell": {"a": 5.53, "b": 11.25, "gamma": 90.0}}}, "values": {"mean_surface_energy_J_per_m2": null, "ionisation_energy_eV": null, "electron_affinity_eV": null}, "ground_state": {"method": "r²SCAN", "program": "dft", "energy_above_hull_meV_per_atom": 0, "magnetic_order": "antiferromagnetic"}, "notes_on_the_results": {"notes": ["Those differ slightly, which adds to the error of any difference between the runs, and can by itself fail a check.", "More than 3.5 Å below the face, neighbouring atoms move 0.5 Å against each other as the slab relaxes, so it may no longer be a piece of this crystal. So its figures are unreliable, and none is given as a value.", "The remaining notes are on the crystal's structure and ground state.", "The ground state's band edges weren't searched for again with spin–orbit coupling, so its gap with that may be too wide.", "Without a U, the gap in r²SCAN of a compound with moments on an open d shell can be several times too narrow.", "By the formula's charges, its Ir has four 5d electrons, and in an octahedron spin–orbit coupling usually leaves such an ion with no moment (J = 0). So the real crystal may well have no moments on Ir, and no order of them. In our tests K₂OsBr₆ and Ba₂YIrO₆ kept their moments even with the coupling, though both are really non-magnetic (Warzanowski et al., doi:10.1103/PhysRevB.108.125120, 2023; and Hammerath et al., arXiv:1707.06027, 2017)."], "on_the_method": {"known_error": "None applies, since it gives no value."}}, "run_times": {"this_property": ["The learned potential PET-OMat, first guess at the structure, which DFT may not use (40 atoms): 14 s on 4 vCPUs (AMD EPYC).", "The learned potential PET-OMat, screening and relaxations of candidate slabs, 4 runs: from 2.0 min (at most 96 atoms, 1 face) to 13 min (at most 200 atoms, 10 faces) on 16 vCPUs (AMD EPYC), summing to 22 min.", "r²SCAN single point, 18 runs (spin-polarised): from 50 s (40 atoms, 9 k-points, cell with vacuum) to 46 min (200 atoms, 12 k-points, cell with vacuum) on 16 vCPUs, summing to 2.1 h.", "r²SCAN single point, 5 runs (spin-polarised, cell with vacuum): from 10 min to 27 min (both of those: 200 atoms, 30 k-points) on 32 vCPUs (Intel Xeon), summing to 86 min.", "r²SCAN relaxation in a fixed cell, 9 runs (spin-polarised, cell with vacuum): from 57 s (40 atoms, 12 k-points, 8 steps) to 22 min (80 atoms, 28 k-points, 11 steps) on 16 vCPUs, summing to 70 min.", "r²SCAN relaxation in a fixed cell, 3 runs (spin-polarised, cell with vacuum): from 17 min (200 atoms, 8 k-points, 8 steps) to 41 min (120 atoms, 28 k-points, 15 steps) on 32 vCPUs (Intel Xeon), summing to 87 min.", "HSE06 single point with band energies (40 atoms, 18 k-points, bands at 3 k-points, spin-polarised): 2.5 min on 32 vCPUs (Intel Xeon).", "r²SCAN single point with band energies, 5 runs (spin-polarised): from 26 s (40 atoms, 18 k-points, bands at 1 k-point) to 49 min (200 atoms, 12 k-points, bands at 14 k-points, cell with vacuum) on 16 vCPUs (Intel Xeon), summing to 81 min.", "HSE06 single point (120 atoms, 8 k-points, spin-polarised, cell with vacuum): 22 min on 32 vCPUs (AMD EPYC).", "HSE06 single point, 3 runs (spin-polarised, cell with vacuum): from 5.3 min (80 atoms, 6 k-points) to 28 min (120 atoms, 3 k-points) on 16 vCPUs, summing to 40 min.", "r²SCAN single point, with its SCF unconverged (120 atoms, 18 k-points, spin-polarised, cell with vacuum): 2.4 h on 16 vCPUs (Intel Xeon).", "r²SCAN single point, 3 runs (120 atoms, spin-polarised, cell with vacuum): from 2.3 h to 3.0 h (both of those: 50 k-points) on 32 vCPUs (Intel Xeon), summing to 8.0 h.", "r²SCAN single point (120 atoms, 18 k-points, spin-polarised, cell with vacuum): 1.8 h on 16 vCPUs (Intel Xeon).", "Together these used 519 vCPU-hours.", "These runs were for 5 cuts of its faces together."]}}